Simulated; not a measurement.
{"formula": "LaFeSi2", "space_group": "Pnma", "property": "Bader charges", "method": {"name": "r²SCAN, with Bader's analysis of the density", "program": "our DFT code", "known_error": "In our tests on over 100 crystals, our DFT code's and VASP's mean charges of an element differed by 0.01 e in the median, and by about 0.3 e at most, in perchlorates, where our DFT code's match a calculation with all the electrons."}, "notes": ["Sites are numbered by element in the order of the structure's list, and are given only where an element's atoms differ by 0.05 e or more.", "A Bader charge is not an oxidation state: in a salt it's usually smaller, and in an alloy it also counts how the atoms share the space.", "Our own script averages the atoms' charges, and gives any maximum of the density on a bond between two like atoms of a non-metal or metalloid to those atoms.", "Electrons between the atoms, as in an electride, count as an atom's unless the density has a maximum there.", "The remaining notes are on the crystal's structure and ground state.", "r²SCAN puts the magnetic metals Cr, Fe and Co too low in energy beside many of their compounds, so one that has been made can seem unstable, most of all where that element is among its competing phases.", "r²SCAN can give a metal moments that are too large, or that the real one lacks, and can choose the wrong order."], "values": {"mean_charges_e": {"La": 1.43, "Fe": 0.02, "Si": -0.72}, "charges_of_unlike_sites_e": {"Si1": -0.64, "Si2": -0.8}, "mean_basin_volumes_Å3": {"La": 21.2, "Fe": 14.2, "Si": 19.7}}, "structure": {"cell": {"a": 7.261, "b": 3.95, "c": 10.43}, "sites": [["La", "4c", 0.1444, 0.25, 0.1268], ["Fe", "4c", 0.5018, 0.25, 0.8879], ["Si", "4c", 0.1871, 0.25, 0.4265], ["Si", "4c", 0.177, 0.25, 0.8182]], "relaxed_in": "r²SCAN", "starting_structure": "a calculated one from the Alexandria database"}, "ground_state": {"method": "r²SCAN", "program": "our DFT code", "energy_above_hull_meV_per_atom": 35, "magnetic_order": "antiferromagnetic"}, "notes_on_the_results": {"notes": ["The remaining notes are on the crystal's structure and ground state.", "Another structure of this formula, one from the Materials Project in space group Cmcm, lies 31 meV per atom below the crystal."]}, "run_times": {"this_property": ["Our DFT code, r²SCAN single point with Bader charges (16 atoms, 320 k-points, spin-polarised): 36 s on 16 vCPUs (AMD EPYC)."]}}